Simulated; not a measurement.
{"series": "Wet etching by HF, with 3 further water molecules: M(OH)₂(H₂O)–PH₂", "what_changes": "the element M", "about": "These values are gathered from the members' own records, and the series may have further members that aren't given here. A pair of members is compared in the methods that have both. The methods disagree on it if two put it in opposite orders, each by more than any stated margin, and it's otherwise too close to tell if one is within that margin. Signs are counted likewise. A percentage is null where the mean size is within the margin. Agreement between methods doesn't show that they're right.", "quantities": [{"quantity": "the free-energy barrier at 25 °C, in kJ/mol, as the largest rise from the separate reactants, their complex or an intermediate", "methods_and_checks": ["Each cluster is a free molecule, whose name gives the bond that breaks after a dash, or as atoms 1 and 2 of its SMILES, and one step's rate isn't a film's etch rate. The functionals' values are def2-TZVPD single points by PySCF 2.15.1, in SMD water unless another continuum is named, on B3LYP-D4's structures, which a learned potential proposed, and with B3LYP-D4's vibrations. Any CCSD(T) is Psi4 1.11's DLPNO, with MP2's correction to the basis limit and ωB97M-V's solvation. The separate reactants are the cluster alone, and the etchant with its waters, each at 1 mol/L but for water, which is pure. Every method's barrier is along the path whose top is the lowest found by ωB97M-V, though it may start from a minimum beside that path, and every method's highest free energy is on that same path, which needn't be the lowest by the other methods. These calculations missed their check against measurements. ωB97M-V's barriers are 13 kJ/mol (17%) off on average for molecules in water, and order 49 of 53 clearly different pairs rightly, but its differences are about as far off as the measured ones are large. Against films' etch rates it's 27 kJ/mol (30%) off for Si, Ge and their compounds, and 44 (54%) too low for metals' oxides. It orders only 24 of 35 clear pairs of films rightly, and wrongly makes nitride faster than silica in dilute HF, and Ge slower than Si in H₂O₂.", "A metal starts with at most four neighbours here, fewer than it has in many solids, and so may react far more easily than its film. Its levels include its uptake of water, which is taken to be fast, so they aren't like for like with a nonmetal's. It can take up only the case's own few waters, which it shares with any second metal, so it may still have too few."], "members": [{"member": "Al(OH)₂(H₂O)–PH₂", "note": "Binding first.", "ωB97M-V": 45.7, "PBE0-D3(BJ)": 41.6, "CCSD(T)": 47.9, "ωB97M-V in C-PCM": 41.3}, {"member": "Ga(OH)₂(H₂O)–PH₂", "note": "Direct.", "ωB97M-V": 75.3, "r²SCAN-D4": 63.1, "LC-ωPBE-D3(BJ)": 60.4, "CCSD(T)": 75.0}, {"member": "In(OH)₂(H₂O)–PH₂", "note": "Binding first.", "ωB97M-V": 82.2, "PBE0-D3(BJ)": 80.1, "r²SCAN-D4": 72.8, "LC-ωPBE-D3(BJ)": 65.4, "CCSD(T)": 85.3, "ωB97M-V in C-PCM": 92.6}]}, {"quantity": "the path's highest free energy above the separate reactants at 25 °C, in kJ/mol", "methods_and_checks": ["Each cluster is a free molecule, whose name gives the bond that breaks after a dash, or as atoms 1 and 2 of its SMILES, and one step's rate isn't a film's etch rate. The functionals' values are def2-TZVPD single points by PySCF 2.15.1, in SMD water unless another continuum is named, on B3LYP-D4's structures, which a learned potential proposed, and with B3LYP-D4's vibrations. Any CCSD(T) is Psi4 1.11's DLPNO, with MP2's correction to the basis limit and ωB97M-V's solvation. The separate reactants are the cluster alone, and the etchant with its waters, each at 1 mol/L but for water, which is pure. Every method's barrier is along the path whose top is the lowest found by ωB97M-V, though it may start from a minimum beside that path, and every method's highest free energy is on that same path, which needn't be the lowest by the other methods. These calculations missed their check against measurements. ωB97M-V's barriers are 13 kJ/mol (17%) off on average for molecules in water, and order 49 of 53 clearly different pairs rightly, but its differences are about as far off as the measured ones are large. Against films' etch rates it's 27 kJ/mol (30%) off for Si, Ge and their compounds, and 44 (54%) too low for metals' oxides. It orders only 24 of 35 clear pairs of films rightly, and wrongly makes nitride faster than silica in dilute HF, and Ge slower than Si in H₂O₂.", "A metal starts with at most four neighbours here, fewer than it has in many solids, and so may react far more easily than its film. Its levels include its uptake of water, which is taken to be fast, so they aren't like for like with a nonmetal's. It can take up only the case's own few waters, which it shares with any second metal, so it may still have too few."], "members": [{"member": "Al(OH)₂(H₂O)–PH₂", "ωB97M-V": 18.7, "CCSD(T)": 23.3, "ωB97M-V in C-PCM": 8.5}, {"member": "Ga(OH)₂(H₂O)–PH₂", "ωB97M-V": 43.5, "r²SCAN-D4": 24.6, "LC-ωPBE-D3(BJ)": 28.3, "CCSD(T)": 48.4}, {"member": "In(OH)₂(H₂O)–PH₂", "ωB97M-V": 49.9, "PBE0-D3(BJ)": 44.6, "r²SCAN-D4": 34.6, "LC-ωPBE-D3(BJ)": 35.5, "CCSD(T)": 57.5, "ωB97M-V in C-PCM": 50.5}]}, {"quantity": "the free energy of the whole reaction with the neutral reagent, between separate molecules with no explicit water at 25 °C, in kJ/mol", "methods_and_checks": ["Each cluster is a free molecule, whose name gives the bond that breaks after a dash, or as atoms 1 and 2 of its SMILES, and one step's rate isn't a film's etch rate. The functionals' values are def2-TZVPD single points by PySCF 2.15.1, in SMD water unless another continuum is named, on B3LYP-D4's structures, which a learned potential proposed, and with B3LYP-D4's vibrations. Any CCSD(T) is Psi4 1.11's DLPNO, with MP2's correction to the basis limit and ωB97M-V's solvation. The separate reactants are the cluster alone, and the etchant with its waters, each at 1 mol/L but for water, which is pure.", "Against eight measured equilibria, ωB97M-V's net reactions are 28 kJ/mol (109%) too favourable for the four in which HF replaces a borate's OH, and 6 (47%) off on average for the rest.", "Against the NBS tables (Wagman et al., J. Phys. Chem. Ref. Data 11, Suppl. 2, 1982), ωB97M-V in SMD hydrates a lone HF 14 kJ/mol (43%) too weakly, and a water 4 kJ/mol (16%) too strongly, which by itself makes the side with HF too high."], "members": [{"member": "Al(OH)₂(H₂O)–PH₂", "ωB97M-V": -151.2, "PBE0-D3(BJ)": -136.2, "r²SCAN-D4": -150.3, "LC-ωPBE-D3(BJ)": -142.6, "CCSD(T)": -150.6, "ωB97M-V in C-PCM": -151.8}, {"member": "Ga(OH)₂(H₂O)–PH₂", "ωB97M-V": -60.4, "PBE0-D3(BJ)": -49.2, "r²SCAN-D4": -60.1, "LC-ωPBE-D3(BJ)": -59.2, "CCSD(T)": -55.8, "ωB97M-V in C-PCM": -59.9}, {"member": "In(OH)₂(H₂O)–PH₂", "ωB97M-V": -19.4, "PBE0-D3(BJ)": -7.4, "r²SCAN-D4": -18.3, "LC-ωPBE-D3(BJ)": -23.5, "CCSD(T)": -17.1, "ωB97M-V in C-PCM": -15.3}], "agreement": {"margin": 4.0, "all methods": {"on_each_member's_sign": {"agree": 3, "disagree": 0}, "on_each_pair's_order": {"agree": 3, "disagree": 0}}, "PBE0-D3(BJ) against ωB97M-V": {"on_each_member's_sign": {"agree": 3, "disagree": 0}, "on_each_pair's_order": {"agree": 3, "disagree": 0}, "mean_difference": 12.7, "mean_absolute_difference_as_percent_of_the_mean_size": 16.5, "mean_absolute_difference_in_changes_between_members_as_percent_of_their_mean_size": 2.9}, "r²SCAN-D4 against ωB97M-V": {"on_each_member's_sign": {"agree": 3, "disagree": 0}, "on_each_pair's_order": {"agree": 3, "disagree": 0}, "mean_difference": 0.767, "mean_absolute_difference_as_percent_of_the_mean_size": 1.0, "mean_absolute_difference_in_changes_between_members_as_percent_of_their_mean_size": 0.6}, "LC-ωPBE-D3(BJ) against ωB97M-V": {"on_each_member's_sign": {"agree": 3, "disagree": 0}, "on_each_pair's_order": {"agree": 3, "disagree": 0}, "mean_difference": 1.9, "mean_absolute_difference_as_percent_of_the_mean_size": 6.0, "mean_absolute_difference_in_changes_between_members_as_percent_of_their_mean_size": 9.6}, "CCSD(T) against ωB97M-V": {"on_each_member's_sign": {"agree": 3, "disagree": 0}, "on_each_pair's_order": {"agree": 3, "disagree": 0}, "mean_difference": 2.5, "mean_absolute_difference_as_percent_of_the_mean_size": 3.2, "mean_absolute_difference_in_changes_between_members_as_percent_of_their_mean_size": 3.0}, "ωB97M-V in C-PCM against ωB97M-V": {"on_each_member's_sign": {"agree": 3, "disagree": 0}, "on_each_pair's_order": {"agree": 3, "disagree": 0}, "mean_difference": 1.33, "mean_absolute_difference_as_percent_of_the_mean_size": 2.3, "mean_absolute_difference_in_changes_between_members_as_percent_of_their_mean_size": 3.6}}}]}